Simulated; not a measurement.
{"formula": "Ti4Ni2O", "space_group": "Fd-3m", "property": "relaxed structure and ground state", "method": {"name": "r²SCAN+rVV10", "program": "dft", "in_general": "The crystal is relaxed with density functional theory in a plane-wave PAW code, using r²SCAN+rVV10, with spin. That is r²SCAN, a meta-GGA functional, with the nonlocal rVV10 term for dispersion forces. DFT starts from a learned potential's guess (PET-MAD or PET-OMat) where that lies near the starting structure, and from the starting structure too where the guess goes far. A few collinear magnetic orders are tried wherever a moment survives, and the relaxation keeps the starting symmetry unless such an order lowers it. All this is at 0 K, for perfectly ordered crystals, without zero-point energy, spin–orbit coupling or a Hubbard U.", "caveats": ["In our tests, without rVV10, r²SCAN made most magnetic metals' net moments too large, a few by over half. A weak moment can be several times too large, and even a large one may not be real."]}, "notes": ["In our tests, without rVV10, r²SCAN made most magnetic metals' net moments too large, a few by over half. A weak moment can be several times too large, and even a large one may not be real."], "values": {"volume_Å3_per_atom": 12.7, "density_g_per_cm3": 6.07, "formation_energy_eV_per_atom": -1.166, "cohesive_energy_eV_per_atom": 5.79, "band_gap_eV": 0.0, "magnetic_order": "ferromagnetic", "net_spin_moment_μB_per_formula_unit": 2.74, "largest_atomic_spin_moment_μB": 0.4}, "structure": {"origin_choice": 2, "cell": {"a": 11.246}, "sites": [["Ti", "16c", 0, 0, 0], ["Ti", "48f", 0.4419, 0.125, 0.125], ["Ni", "32e", 0.2076, 0.2076, 0.2076], ["O", "16d", 0.5, 0.5, 0.5]], "relaxed_in": "r²SCAN+rVV10", "starting_structure": "a measured one from the Crystallography Open Database", "before_relaxation": {"space_group": "Fd-3m", "origin_choice": 2, "cell": {"a": 11.328}, "sites": [["Ti", "16c", 0, 0, 0], ["Ti", "48f", 0.437, 0.125, 0.125], ["Ni", "32e", 0.209, 0.209, 0.209], ["O", "16d", 0.5, 0.5, 0.5]]}}, "measured": ["Measured at an unlisted temperature: a = 11.328 Å (Transactions of the Metallurgical Society of AIME 227, 674, 1963; COD 1527849). The relaxed volume is 2.2% smaller. In the measured cell, the relaxed fractional coordinates put every atom within 0.06 Å of its measured place."], "notes_on_the_results": {"notes": ["Relaxed Ti₄Ni₂O: space group Fd-3m, 28 atoms in the primitive cell, 12.70 Å³ per atom, 6.07 g/cm³", "Neighbours: Ti1 has 6 Ni at 2.43 Å and 6 Ti at 2.93 Å [icosahedron]. Ti2 has 2 O at 2.09 Å (144° apart), 4 Ni (2 at 2.67 and 2 at 2.94 Å) and 10 Ti (4 at 2.91, 2 at 2.93 and 4 at 3.01 Å). Ni has 9 Ti (3 at 2.43, 3 at 2.67 and 3 at 2.94 Å) and 3 Ni at 2.63 Å. O has 6 Ti at 2.09 Å [OTi₆ octahedron].", "Formation energy: −1.166 eV per atom, from ω-Ti (space group P6/mmm, lower in r²SCAN+rVV10 than its usual form), ferromagnetic fcc Ni (space group Fm-3m) and O₂ molecules.", "Magnetism: ferromagnetic, with a net moment of 2.74 μB per formula unit (μ₀M = 0.359 T). The pairs that O bridges at over 140° are Ti–O–Ti at 4.19 Å (180°). The moments within atomic spheres, whose radii are about 0.4 of each atom's shortest bond and so grow with it, are Ti1 0.09, Ti2 0.40, Ni 0.36 μB.", "This is the lowest state found from 11 collinear starts. On the structure relaxed from parallel spins, rougher runs with fewer k-points give the states these energies in meV per magnetic atom, by the share of pairs that are opposed: parallel, 0; half of Ni–Ni at 2.63 Å, none of Ni–Ti2 at 2.67 Å, 1/4 of Ti2–Ti2 at 3.01 Å and 1/4 at 4.19 Å (0.3 μB on Ni), +7.3; none of Ni–Ni at 2.63 Å, 1/5 of Ni–Ti2 at 2.67 Å, 1/8 of Ti2–Ti2 at 3.01 Å and 7/10 at 4.19 Å (0.4 μB on only 5/6 of the Ti), +11.4; all of Ti2–Ti2 at 3.01 Å and all at 4.19 Å (0.3 μB on Ti and 0.1 μB on Ni), +12.6. With each relaxed and with the full k-points, the best other state lies 5.7 meV per magnetic atom higher. The list leaves out further states, from +20 up. The atoms that count as magnetic here are 3/4 of the Ti and all of the Ni.", "Band gap (r²SCAN+rVV10): none, so it is a metal. The density of states at the Fermi level, averaged over about 0.1 eV, is 0.71 per eV per atom. Its spin polarisation is 31%, in favour of the majority spin."]}, "run_times": {"this_calculation": ["r²SCAN+rVV10 single point, 2 runs (28 atoms): 22 s (5×5×5 k-mesh, light settings) and 34 s (3×3×3 k-mesh, spin-polarised) on 4 vCPUs (Intel Xeon).", "r²SCAN+rVV10 single point, 11 runs (spin-polarised): from 8 s (28 atoms, 5×5×5 k-mesh, light settings) to 94 s (56 atoms, 256 k-points) on 16 vCPUs, summing to 7.3 min.", "r²SCAN+rVV10 relaxation, 4 runs (spin-polarised, 6 steps): from 30 s to 79 s (both of those: 28 atoms, 5×5×5 k-mesh) on 16 vCPUs, summing to 4.3 min.", "r²SCAN+rVV10 single point, 4 runs (28 atoms, 5×5×5 k-mesh, spin-polarised, light settings): 19 to 67 s each on 16 vCPUs, summing to 2.6 min.", "r²SCAN+rVV10 single point (112 atoms, 32 k-points, spin-polarised, light settings): 49 min on 32 vCPUs (AMD EPYC).", "r²SCAN+rVV10 single point, with its SCF unconverged (112 atoms, 32 k-points, spin-polarised, light settings): 24 min on 16 vCPUs (AMD EPYC).", "r²SCAN+rVV10 single point with band energies (28 atoms, 8×8×8 k-mesh, bands at 47 k-points, spin-polarised): 30 s on 16 vCPUs (AMD EPYC).", "Together these used 36 vCPU-hours."]}}